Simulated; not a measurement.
{"film": "amorphous In–Ga oxide (In:Ga = 2:1)", "defect": "one added H", "method": "Plane-wave PAW DFT in VASP 6.6.1, with the potentials In_d, Ga_d_GW, Zn, O and H, at 450 eV, in a periodic amorphous cell of about 72 metal atoms, made self-consistent at the one k-point (¼, ¼, ¼). Each run begins with a rough one in PBEsol, which in a charged cell gives a BRMIX warning, as it starts from neutral atoms. Every run is a single point at a structure that r²SCAN relaxed in our DFT code, in a cell that a learned potential had quenched. A defect's structure is a minimum from a search about one site. It needn't be the lowest there, nor its charge the stable one. The cell has one defect for about 100 O, and a uniform background cancels any charge. Its O are matched to the perfect film's by the least movement, which also names any vacant site, and a distance from the defect is from the nearest of that site and its H. The O K edge is the absorption of X-rays by one O's 1s electron, in the dipole approximation, as the mean of three polarisations. The cell is made self-consistent, without spin, with a whole 1s electron or half of one taken from that O and from the cell, in the meta-GGA r²SCAN or LAK. With that density held, the empty levels are found at four special k-points. A line's energy is its level, plus the cost in total energy of the whole hole in the same functional, plus one constant for each method, which puts crystalline ZnO's highest peak at 537.6 eV, the median of seven published spectra, which span 1.1 eV. Lines are Gaussians, 1 eV wide at half height, and there are no vibrations or excitations of a second electron. Everything is for 528 to 548 eV. The edge is where the cross-section first reaches 0.25 Mb, the mean energy is weighted by it, and a peak is a maximum that stands out by 3% of the highest. An initial-state shift is the depth of r²SCAN's 1s level with no hole, less the mean in the perfect cell. For that, the levels of the half of the atoms that lie furthest from the defect are aligned with the perfect cell's. The O is the hydroxyl's, or at a vacancy the one within 4 Å whose level the vacancy changes most, up or down. It's compared with the O at the same site of the perfect film. A film's spectrum would be the mean over all its O. The initial-state shifts aren't corrected for the charged defect's periodic images or background. In, Ga and Zn count as bonded to O within 2.65, 2.35 and 2.5 Å, and to H within 2.45, 2.2 and 2.25, and H to O within 1.3.", "film's_making": "The film is modelled by 8 cubic, periodic and stoichiometric cells of 180 atoms, with no surface and no hydrogen of their own. A learned potential cooled each from a melt, at 10 K/ps from 1,900 to 700 K, at no pressure. r²SCAN relaxed the cells to zero pressure, though a cube keeps a shear stress of about 1 GPa, and aged them: it put a vacancy (neutral, and +2) or a proton at each O, or a hydride beside each metal atom, relaxed, undid that and relaxed again, and kept any form that was over 0.04 eV lower with no O–O or metal–metal bond. A wider search can still find lower ones. A sputtered or ALD film isn't made so, and its structure may differ.", "known_errors": "At three sites in r²SCAN with a whole hole, a 3×3×3 mesh in place of the four k-points changed the cross-section by 1% on average, and moved the edge and peaks by at most 0.1 eV, though a faint peak can come or go. No larger cell was tried, and no second code has repeated a spectrum.", "lab_check": "Six measured peaks of crystalline β-Ga₂O₃, In₂O₃ and Mg(OH)₂ were compared with our nearest ones. On the scale that we had fixed beforehand, from the highest peaks of ZnO and MgO, r²SCAN's with a whole hole were 1.0 eV off on average, or 30% of the peaks' spacing, which misses our bar of 15%. That matched different peaks of MgO, so after seeing the spectra we set the scale here on ZnO alone. On it the miss is 0.5 eV (15%) with a whole hole in either functional, which is no fresh test. Half a hole does as well on the oxides, but gives no separate first peak in the hydroxide. The heights weren't checked, and we found no measured spectrum of a film like these or of a defect.", "series": "O K edges: added H atoms in amorphous In–Ga oxide (In:Ga = 2:1)", "cell": {"name": "cell 8, site 176", "atoms_with_no_defect": "In48 Ga24 O108", "side_Å": 13.11, "film's_density_g/cm³": 6.44}, "charge": "+1", "hydrogen_is": "a hydroxyl", "atoms_within_4_Å_of_the_defect_or_described_below,_by_their_numbers_in_this_cell,_xyz_in_Å": "H 180: 0.00 0.00 0.00; O 108: 0.79 -0.16 0.55; O 134: -1.83 0.21 -0.45; In 23: -0.18 -1.21 2.21; O 93: -0.70 -2.44 0.25; O 159: 0.69 2.10 -1.31; In 26: 1.94 1.88 0.38; In 19: -1.38 2.17 -0.96; In 39: 1.47 -2.38 -0.35; In 1: -1.93 -1.71 -1.28; O 137: 1.19 -1.41 -2.24; Ga 50: -2.83 0.53 1.11; O 176: -1.97 2.17 1.30; In 9: 1.87 0.64 -2.59; O 125: -2.26 -0.75 2.29; O 160: 3.29 0.80 -0.97; O 73: 0.19 0.62 3.47; O 145: 1.98 -1.46 2.70; O 76: -1.84 -0.88 -3.20; O 158: 0.68 3.47 1.45; In 15: -0.73 2.46 2.98; O 150: 3.49 -1.81 0.31; O 98: 3.22 1.28 1.93", "O": "atom 108", "is": "a hydroxyl's O", "neighbours_(and_how_many_O_each_metal_has)": "In at 2.19 Å (6 O), In at 2.34 Å (6 O), In at 2.49 Å (6 O); H at 0.979 Å", "from_the_defect_Å": 0.98, "in_the_perfect_film": "In at 2.09 Å (6 O), In at 2.17 Å (6 O), In at 2.22 Å (6 O)", "moved_from_there_Å": 0.1, "initial-state_shift_in_r²SCAN_eV": 0.77, "of_which_the_change_from_the_perfect_film_eV": 1.47, "absorption_in_the_perfect_film": {"cross-section_in_Mb_at_every_0.5_eV_from_528_eV": {"r²SCAN, whole hole": "0.00 0.00 0.00 0.02 0.08 0.24 0.45 0.69 0.95 0.90 0.63 0.43 0.36 0.35 0.44 0.59 0.64 0.69 0.74 0.72 0.68 0.65 0.65 0.64 0.60 0.53 0.52 0.47 0.40 0.35 0.34 0.37 0.38 0.38 0.37 0.38 0.35 0.30 0.29 0.29 0.29", "r²SCAN, half a hole": "0.00 0.00 0.02 0.06 0.16 0.29 0.46 0.78 1.02 0.98 0.76 0.54 0.43 0.44 0.55 0.65 0.71 0.80 0.83 0.80 0.78 0.79 0.81 0.81 0.73 0.69 0.66 0.56 0.48 0.44 0.45 0.46 0.45 0.43 0.44 0.42 0.36 0.35 0.34 0.33 0.33", "LAK, whole hole": "0.00 0.00 0.00 0.02 0.09 0.25 0.46 0.68 0.92 0.86 0.62 0.43 0.37 0.36 0.44 0.58 0.61 0.67 0.72 0.70 0.67 0.63 0.63 0.62 0.59 0.52 0.50 0.47 0.40 0.35 0.33 0.36 0.38 0.38 0.36 0.37 0.34 0.29 0.28 0.28 0.29"}, "peaks_in_eV_(and_Mb)": {"r²SCAN, whole hole": "532.2 (0.98), 537.0 (0.74), 544.1 (0.38)", "r²SCAN, half a hole": "532.1 (1.03), 536.9 (0.83), 539.3 (0.82)", "LAK, whole hole": "532.1 (0.94), 537.0 (0.72), 544.2 (0.39)"}, "edge_eV": {"r²SCAN, whole hole": 530.52, "r²SCAN, half a hole": 530.34, "LAK, whole hole": 530.49}, "mean_energy_eV": {"r²SCAN, whole hole": 538.12, "r²SCAN, half a hole": 538.15, "LAK, whole hole": 538.1}}, "absorption_with_the_defect": {"cross-section_in_Mb_at_every_0.5_eV_from_528_eV": {"r²SCAN, whole hole": "0.00 0.00 0.00 0.00 0.00 0.00 0.00 0.01 0.05 0.16 0.34 0.53 0.78 0.82 0.71 0.77 0.90 0.93 0.90 0.94 1.01 1.07 0.97 0.85 0.80 0.72 0.58 0.50 0.48 0.47 0.43 0.40 0.35 0.32 0.34 0.36 0.35 0.35 0.36 0.38 0.37", "r²SCAN, half a hole": "0.00 0.00 0.00 0.00 0.00 0.00 0.01 0.03 0.10 0.22 0.35 0.57 0.79 0.76 0.58 0.48 0.51 0.63 0.81 0.92 1.02 1.09 1.07 1.09 1.17 1.12 0.94 0.79 0.72 0.65 0.59 0.51 0.43 0.44 0.46 0.43 0.41 0.41 0.44 0.44 0.38", "LAK, whole hole": "0.00 0.00 0.00 0.00 0.00 0.00 0.00 0.01 0.03 0.12 0.30 0.48 0.73 0.87 0.80 0.84 0.94 0.94 0.86 0.86 0.95 1.03 0.98 0.84 0.76 0.70 0.58 0.49 0.47 0.47 0.44 0.41 0.38 0.33 0.33 0.36 0.35 0.35 0.35 0.37 0.37"}, "peaks_in_eV_(and_Mb)": {"r²SCAN, whole hole": "534.3 (0.84), 536.3 (0.94), 538.5 (1.07)", "r²SCAN, half a hole": "534.1 (0.81), 540.1 (1.18), 547.2 (0.45)", "LAK, whole hole": "534.5 (0.87), 536.2 (0.95), 538.6 (1.03)"}, "edge_eV": {"r²SCAN, whole hole": 532.76, "r²SCAN, half a hole": 532.63, "LAK, whole hole": 532.87}, "mean_energy_eV": {"r²SCAN, whole hole": 539.16, "r²SCAN, half a hole": 539.71, "LAK, whole hole": 539.17}}, "change_from_the_perfect_film_eV": {"edge": {"r²SCAN, whole hole": 2.23, "r²SCAN, half a hole": 2.29, "LAK, whole hole": 2.38}, "mean energy": {"r²SCAN, whole hole": 1.04, "r²SCAN, half a hole": 1.56, "LAK, whole hole": 1.07}}, "run_times": ["r²SCAN ground state, with core levels and field gradients, in VASP, 2 runs (180 to 181 atoms): 540 to 670 s each on 16 vCPUs (Intel Xeon).", "r²SCAN single point with a core hole, and its absorption at that density, in VASP, 2 runs (180 to 181 atoms): 1,816 to 1,832 s each on 16 vCPUs (AMD EPYC, Intel Xeon).", "r²SCAN single point with half a core hole, and its absorption at that density, in VASP, 2 runs (180 to 181 atoms): 2,558 to 3,099 s each on 16 vCPUs (AMD EPYC).", "LAK single point with a core hole, and its absorption at that density, in VASP, 2 runs (180 to 181 atoms): 3,145 to 3,671 s each on 16 vCPUs (AMD EPYC, Intel Xeon).", "LAK ground state, with core levels and field gradients, in VASP, 2 runs (180 to 181 atoms): 780 to 1,103 s each on 16 vCPUs (AMD EPYC, Intel Xeon)."]}